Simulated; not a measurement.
{"formula": "Ba3Dy2P4S16", "space_group": "Pbcn", "property": "relaxed structure and ground state", "method": {"name": "PBEsol", "program": "VASP 6.6.1", "in_general": "The crystal is relaxed with density functional theory in VASP, a plane-wave PAW code, using PBEsol, a GGA functional, with spin. DFT starts from a learned potential's guess (PET-MAD or PET-OMat) where that lies near the starting structure, and from the starting structure too where the guess goes far. A few collinear magnetic orders are tried wherever a moment survives, and the relaxation keeps the starting symmetry unless such an order lowers it. All this is at 0 K, for perfectly ordered crystals, without zero-point energy, spin–orbit coupling, a Hubbard U or long-range dispersion forces. VASP gives the energies, forces and stresses, and our own optimiser moves the atoms and the cell, with the stress corrected for the finite cutoff.", "caveats": ["Holding 4f in the core can leave false steps in formation energy against La and Lu, which keep it in the valence. We haven't measured them in PBEsol. A frozen 4f shell overstates the lanthanides' contraction. In our r²SCAN tests against measured cells, insulators' volumes were typically 2% too large with Pr or Nd and 1 to 2% too small with Dy to Tm, against 0.5% too large with Y, La or Lu.", "Our PAW files hold the 4f electrons of Dy in the core, as those of a trivalent ion, so its 4f moments and levels are left out unless a method treats that shell by name."]}, "notes": ["Dy is calculated as trivalent, with its 4f electrons held in the core, so their moment and levels are left out.", "Holding 4f in the core can leave false steps in formation energy against La and Lu, which keep it in the valence. We haven't measured them in PBEsol. A frozen 4f shell overstates the lanthanides' contraction. In our r²SCAN tests against measured cells, insulators' volumes were typically 2% too large with Pr or Nd and 1 to 2% too small with Dy to Tm, against 0.5% too large with Y, La or Lu."], "structure": {"cell": {"a": 18.908, "b": 10.194, "c": 12.507}, "sites": [["Ba", "4c", 0, 0.1176, 0.25], ["Ba", "8d", 0.2277, 0.2124, 0.6102], ["Dy", "8d", 0.0737, 0.3724, 0.8874], ["P", "8d", 0.1032, 0.4954, 0.1396], ["P", "8d", 0.1311, 0.0605, 0.9521], ["S", "8d", 0.0151, 0.3866, 0.0987], ["S", "8d", 0.0304, 0.1194, 0.9144], ["S", "8d", 0.0686, 0.3172, 0.6692], ["S", "8d", 0.147, 0.0677, 0.1156], ["S", "8d", 0.1505, 0.1204, 0.3934], ["S", "8d", 0.1531, 0.4328, 0.2718], ["S", "8d", 0.1699, 0.4941, 0.5125], ["S", "8d", 0.1934, 0.2084, 0.887]], "relaxed_in": "PBEsol", "starting_structure": "a measured one from the Crystallography Open Database", "before_relaxation": {"space_group": "Pbcn", "cell": {"a": 19.112, "b": 10.265, "c": 12.602}, "sites": [["Ba", "4c", 0, 0.1194, 0.25], ["Ba", "8d", 0.2277, 0.2107, 0.6114], ["Dy", "8d", 0.0734, 0.3718, 0.887], ["P", "8d", 0.1025, 0.495, 0.1398], ["P", "8d", 0.1312, 0.0615, 0.9513], ["S", "8d", 0.0157, 0.3867, 0.0996], ["S", "8d", 0.0315, 0.1185, 0.9146], ["S", "8d", 0.0692, 0.3189, 0.6683], ["S", "8d", 0.1469, 0.0691, 0.1131], ["S", "8d", 0.1502, 0.1175, 0.3944], ["S", "8d", 0.1525, 0.433, 0.2695], ["S", "8d", 0.1681, 0.4938, 0.514], ["S", "8d", 0.1925, 0.207, 0.8854]]}}, "values": {"volume_Å3_per_atom": 24.11, "density_g_per_cm3": 3.79, "formation_energy_eV_per_atom": -1.22, "band_gap_eV": 2.26, "least_direct_gap_eV": 2.27, "magnetic_order_without_4f_moments": "none"}, "measured": ["The calculation began from the structure of COD 4000670 (Klawitter et al., Chemistry of Materials, 2005, doi:10.1021/cm051860n)."], "notes_on_the_results": {"notes": ["Relaxed Ba₃Dy₂P₄S₁₆: space group Pbcn, 100 atoms in the primitive cell, 24.11 Å³ per atom, 3.79 g/cm³", "Neighbours: Ba1 has 8 S at 3.22 to 3.36 Å [distorted BaS₈ cube]. Ba2 has 9 S at 3.19 to 3.52 Å. Dy has 8 S at 2.73 to 2.98 Å. P1 and P2 have 4 S at 2.01 to 2.08 Å. S1 and S3 have 1 P at 2.05 to 2.06 Å, 2 Dy at 2.79 to 2.98 Å and 1 Ba at 3.28 to 3.34 Å. S2 and S6 have 1 P at 2.01 to 2.05 Å, 1 Dy at 2.73 to 2.88 Å and 1 Ba at 3.22 to 3.37 Å. S4 has 1 P at 2.07 Å and 3 Ba (1 at 3.24, 1 at 3.26 and 1 at 3.29 Å). S5 has 1 P at 2.02 Å and 2 Ba at 3.22 and 3.36 Å. S7 and S8 have 1 P at 2.03 to 2.08 Å, 1 Dy at 2.76 to 2.81 Å and 2 Ba at 3.19 to 3.52 Å. The shortest Ba–P distance is 3.81 Å.", "Formation energy: −1.220 eV per atom, from bcc Ba (space group Im-3m), hcp Dy (space group P6_3/mmc), black P (space group Cmce; measured enthalpies usually start from red P or else from white P, which lies higher) and orthorhombic S₈ (space group Fddd).", "Magnetism: no moments survive from a start with parallel spins. Dy's 4f moment is left out, since its 4f electrons are held in the core.", "Band gap (PBEsol): 2.26 eV, indirect, from Γ to a point near k = (0.07, 0.17, 0.2). At their nearest, the two edges' k-points lie 0.15 Å⁻¹ apart. The least direct gap is 2.27 eV, at a point near k = (0, 0, 0.17). Here k is in the reciprocal axes of the conventional cell."]}, "run_times": {"this_calculation": ["The learned potential PET-OMat, first guess at the structure, which DFT may not use (100 atoms): 16 s on 4 vCPUs (AMD EPYC).", "VASP, PBEsol single point, 2 runs (100 atoms): 24 min (4 k-points, spin-polarised, light settings) and 27 min (12 k-points) on 32 vCPUs.", "The learned potential PET-OMat, finite-difference Hessian to precondition DFT's relaxation (100 atoms): 28 s on 4 vCPUs (AMD EPYC).", "VASP, PBEsol relaxation (100 atoms, 4 k-points, 5 steps): 59 min on 32 vCPUs (AMD EPYC).", "VASP, PBEsol single point with band energies (100 atoms, 4 k-points, bands at 65 k-points): 2.2 h on 32 vCPUs (Intel Xeon).", "Together these used 129 vCPU-hours."]}}